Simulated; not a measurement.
{"formula": "C13H13ClN2O2", "space_group": "P2_1", "property": "relaxed structure and formation energy", "method": {"name": "r²SCAN+rVV10", "program": "dft", "known_error": "On molecular and organic crystals with hydrogen in our tests, none with a Hubbard U, it put 14 formation energies 0.1 eV per atom below their measured enthalpies, and made volumes 5% too small, on average. Its competing phases and elements may have used any of our builds. Put on one zero, their energies agreed within 0.13 meV per atom in nine of ten, but about one magnetic run in fifty ended in another state."}, "notes": ["The hull is built from a list of measured and predicted phases of these elements, in the same method. Most of those were relaxed by a learned potential and then loosely by DFT, which in a few left the potential's cell as it was.", "The formation energy leaves out zero-point energy, which matters with so much hydrogen, and in our tests those of compounds rich in N–H bonds lay 0.06 to 0.19 eV per atom below their measured enthalpies.", "The cohesive energy is relative to free atoms, and not to free molecules.", "An organic compound can lie far above the hull and still keep, since its bonds change only over high barriers.", "The groups are judged by their atoms' distances, and leave out bonds to metals.", "A label such as C1 counts that element's sites, in the structure's order.", "The formation energy is relative to graphite, H₂ molecules, O₂ molecules, N₂ molecules and Cl₂ molecules.", "Our list of phases has no other structure of this formula, so none was compared.", "In a crystal of molecules, the gap in r²SCAN+rVV10 was typically 35 to 45% narrower than by G₀W₀ in our tests."], "structure": {"cell": {"a": 7.743, "b": 6.848, "c": 11.066, "beta": 93.58}, "sites": [["C", "2a", 0.0505, 0, 0.1796], ["C", "2a", 0.0946, 0.8812, 0.0845], ["C", "2a", 0.0944, 0.9401, 0.2975], ["C", "2a", 0.1831, 0.7073, 0.1071], ["C", "2a", 0.1835, 0.7675, 0.3218], ["C", "2a", 0.2161, 0.9728, 0.7479], ["C", "2a", 0.2291, 0.6502, 0.2259], ["C", "2a", 0.2995, 0.1686, 0.7632], ["C", "2a", 0.3254, 0.4615, 0.2513], ["C", "2a", 0.3384, 0.2783, 0.6644], ["C", "2a", 0.3407, 0.2438, 0.8804], ["C", "2a", 0.4223, 0.4603, 0.6795], ["C", "2a", 0.4254, 0.4178, 0.8922], ["H", "2a", 0.0181, 0.6361, 0.8368], ["H", "2a", 0.0577, 0.9255, -0.0077], ["H", "2a", 0.0779, -0.0171, 0.7621], ["H", "2a", 0.2294, 0.9141, 0.6575], ["H", "2a", 0.2171, 0.613, 0.0338], ["H", "2a", 0.2172, 0.7229, 0.4141], ["H", "2a", 0.274, 0.8705, 0.8146], ["H", "2a", 0.3064, 0.2275, 0.5731], ["H", "2a", 0.3062, 0.1672, 0.9609], ["H", "2a", 0.4274, 0.5301, 0.5015], ["H", "2a", 0.4633, 0.4802, 0.9797], ["H", "2a", 0.4649, 0.1546, 0.1931], ["H", "2a", 0.4722, 0.2026, 0.3945], ["O", "2a", 0.3599, 0.3583, 0.1617], ["O", "2a", 0.3647, 0.4192, 0.3603], ["N", "2a", 0.4631, 0.573, 0.588], ["N", "2a", 0.4658, 0.522, 0.7941], ["Cl", "2a", 0.033, 0.0828, 0.4175]], "relaxed_in": "r²SCAN+rVV10", "before_relaxation": {"source": "a measured one from the Crystallography Open Database", "space_group": "P2_1", "cell": {"a": 7.993, "b": 6.861, "c": 11.215, "beta": 93.53}, "sites": [["C", "2a", 0.051, 0, 0.1819], ["C", "2a", 0.0954, 0.8822, 0.088], ["C", "2a", 0.0963, 0.9424, 0.2985], ["C", "2a", 0.1847, 0.7104, 0.1109], ["C", "2a", 0.186, 0.7729, 0.3229], ["C", "2a", 0.2096, 0.9905, 0.7489], ["C", "2a", 0.2318, 0.656, 0.2283], ["C", "2a", 0.2965, 0.184, 0.7634], ["C", "2a", 0.329, 0.4697, 0.2534], ["C", "2a", 0.3362, 0.2912, 0.6652], ["C", "2a", 0.3408, 0.258, 0.879], ["C", "2a", 0.422, 0.4706, 0.6799], ["C", "2a", 0.4254, 0.4296, 0.8904], ["H", "2a", 0.0078, 0.6152, 0.8329], ["H", "2a", 0.0654, 0.9182, 0.0096], ["H", "2a", 0.0984, 0.0006, 0.7761], ["H", "2a", 0.2036, 0.9536, 0.6662], ["H", "2a", 0.2131, 0.6316, 0.0478], ["H", "2a", 0.2155, 0.7372, 0.4014], ["H", "2a", 0.2714, 0.8938, 0.7952], ["H", "2a", 0.3064, 0.2453, 0.5888], ["H", "2a", 0.3122, 0.1898, 0.9465], ["H", "2a", 0.4362, 0.5436, 0.5165], ["H", "2a", 0.4559, 0.4773, 0.9663], ["H", "2a", 0.4786, 0.1397, 0.1979], ["H", "2a", 0.4837, 0.1878, 0.3986], ["O", "2a", 0.3655, 0.3678, 0.1647], ["O", "2a", 0.3685, 0.4289, 0.361], ["N", "2a", 0.463, 0.5802, 0.5885], ["N", "2a", 0.4663, 0.5327, 0.7924], ["Cl", "2a", 0.0358, 0.0856, 0.4163]]}}, "values": {"formation_energy_eV_per_atom": -0.222, "energy_above_hull_meV_per_atom": 191, "cohesive_energy_eV_per_atom": 4.97, "band_gap_eV": 3.21, "gap_is_direct": false, "least_direct_gap_eV": 3.27, "density_g_per_cm3": 1.5, "volume_Å3_per_atom": 9.44, "magnetic_order": "none", "covalent_groups_of_non_metals_per_formula_unit": {"C7H4ClO2": 1, "C6H9N2": 1}, "dimensions_of_bonding": 0, "is_polar": true, "nearest_neighbours_Å": {"H–N": 1.02, "C–H": 1.08, "C–O": 1.26, "C–N": 1.33, "C–C": 1.36, "C–Cl": 1.74}, "neighbours": {"C1, C2, C4, C5, C10 and C11": "1 H at 1.08 Å and 2 C at 1.36 to 1.41 Å (C–C–C 119 to 121°)", "C3": "2 C at 1.39 Å (122° apart) and 1 Cl at 1.74 Å", "C6": "3 H at 1.09 Å and 1 C at 1.49 Å", "C7 and C8": "3 C at 1.38 to 1.51 Å", "C9": "2 O at 1.26 Å (125° apart) and 1 C at 1.51 Å", "C12": "2 N at 1.33 and 1.36 Å and 1 C at 1.41 Å", "C13": "1 H at 1.08 Å, 1 N at 1.35 Å and 1 C at 1.36 Å (N–C–C 121°)", "H1, H2, H3, H4, H5, H6, H7, H8, H9 and H11": "1 C at 1.08 to 1.09 Å", "H10": "1 N at 1.02 Å, facing 1 O at 1.78 Å (N–H···O 171°)", "H12 and H13": "1 N at 1.03 to 1.06 Å, facing 1 O at 1.64 to 1.73 Å (N–H···O 175 to 178°)", "O1 and O2": "1 C at 1.26 Å", "N1": "2 H at 1.02 and 1.03 Å (122° apart) and 1 C at 1.33 Å", "N2": "1 H at 1.06 Å and 2 C at 1.35 and 1.36 Å (C–N–C 122°)", "Cl": "1 C at 1.74 Å"}, "lowest_mixture_of_other_formulas": [{"formula": "C", "share_of_atoms": 0.403}, {"formula": "NH3·H2O", "space_group": "Pbca", "share_of_atoms": 0.226, "formation_energy_eV_per_atom": -0.675}, {"formula": "NH4Cl", "space_group": "P-43m", "share_of_atoms": 0.194, "formation_energy_eV_per_atom": -0.706, "structure_is_from": "the Materials Project"}, {"formula": "H2O", "space_group": "R-3", "share_of_atoms": 0.097, "formation_energy_eV_per_atom": -1.067, "structure_is_from": "the Materials Project"}, {"formula": "CH4", "space_group": "I-43m", "share_of_atoms": 0.081, "formation_energy_eV_per_atom": -0.258, "structure_is_from": "the Materials Project"}], "energy_above_that_mixture_meV_per_atom": 191}, "measured": ["Measured at 100 K: a = 7.993 Å, b = 6.861 Å, c = 11.215 Å and β = 93.53° (Hemamalini and Fun, Acta Crystallographica E, 2010; COD 2226494). The relaxed volume is 4.6% smaller. In the measured cell, the relaxed fractional coordinates put every atom but H within 0.09 Å of its measured place, and every H within 0.32 Å. A measured place of H is often rough, above all where it was found with X-rays, which hardly see H and put it too near the atom that it is bonded to."], "notes_on_the_results": {"notes": ["DFT reaches this structure both by itself and after a learned potential has taken the relaxation's first steps. No distortion of lower symmetry was looked for, except any that an order of spins or orbitals brings, so the crystal may be unstable against one.", "The strongest bonds, judged by their lengths, form separate C₆H₉N₂ and C₇H₄O₂Cl groups, and the shortest contact between those is H–O at 1.64 Å. Between atoms other than H it is O–N at 2.70 Å.", "No moments survive from a start with parallel spins.", "The band gap is indirect, from the zone-boundary point k = (0, 0, 0.5) to the zone-boundary point k = (0.5, 0, 0). The least direct gap lies at a point near k = (0.33, 0, −0.33). Here k is in the reciprocal axes of the conventional cell."]}, "run_times": {"relaxation_and_ground_state": ["The learned potential PET-MAD, first guess at the structure, which DFT may not use (62 atoms): 47 s on 4 vCPUs (AMD EPYC).", "r²SCAN+rVV10 single point, 2 runs (62 atoms, 18 k-points, spin-polarised): 16 to 18 s each on 16 vCPUs (AMD EPYC).", "r²SCAN+rVV10 relaxation, 5 runs (62 atoms): from 12 s (18 k-points, 2 steps) to 51 s (18 k-points, 14 steps) on 16 vCPUs (AMD EPYC), summing to 2.8 min.", "r²SCAN+rVV10 single point with band energies, 2 runs (62 atoms, 18 k-points): 30 s (bands at 43 k-points) and 39 s (bands at 69 k-points) on 16 vCPUs (AMD EPYC).", "Together these used 75 vCPU-minutes."]}}